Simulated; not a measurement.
{"formula": "Au3AlSn", "space_group": "C2/m", "property": "orbital make-up of the electronic states", "method": {"name": "r²SCAN, with Löwdin's projections of the states", "program": "our DFT code", "known_error": "In our tests on 61 crystals, our DFT code and VASP agreed within 0.05 eV on a centre and 1 point on a share nine times in ten, but another choice of orbitals often changes a share by 10 to 60% of itself, and typically moves a centre by 0.1 eV, or by 0.3 for an early metal's d and 0.7 for a metal's p."}, "notes": ["Our DFT code projects the states on free atoms' orbitals, made orthogonal by Löwdin's method, and our own script averages over energy, so counts and shares are approximate.", "A shell's centre is the mean energy of the middle 80% of its filled states, over all its element's atoms, and its marks are the means around their 10% and 90% points. Its count includes its share of the bonds, so a formally empty shell has one too.", "Energies are from the Fermi level, and states are counted down to −12 eV, or −17 for Al 3p, Sn 5s and Sn 5p. A shell may have gaps between its marks, so its centre is a mean and needn't be a level. Weight in a distant band can pull a mark far out, and the centre too.", "Densities of states are of both spins, and are converged to about 5%, except beside narrow peaks and in dips. Those at the Fermi level are averaged over about 0.1 eV, so beside a steep edge they take in its tail.", "The rest of the states lies in shells that aren't named, such as most elements' outer s, or in no orbital, as between the atoms. Most metals' empty p shells aren't projected on, so their neighbours' counts and shares take in part of that weight.", "These states are calculated without spin–orbit coupling, which would split Au 5d and Sn 5p."], "values": {"filled_shells": {"Au 5d": {"electrons_per_atom": 9.6, "centre_eV": -4.97, "lower_mark_eV": -6.5, "upper_mark_eV": -3.5}, "Al 3p": {"electrons_per_atom": 2.3, "centre_eV": -3.95, "lower_mark_eV": -7.8, "upper_mark_eV": -0.6}, "Sn 5s": {"electrons_per_atom": 1.7, "centre_eV": -7.11, "lower_mark_eV": -9.9, "upper_mark_eV": -1.5}, "Sn 5p": {"electrons_per_atom": 2.6, "centre_eV": -3.7, "lower_mark_eV": -7.1, "upper_mark_eV": -0.5}}, "states_at_the_fermi_level_per_eV_per_atom": 0.36, "mean_states_per_eV_per_atom_in_ranges_from_the_fermi_level": {"−1.5 to 0 eV": 0.34, "−0.3 to 0 eV": 0.36, "0 to 0.3 eV": 0.34, "0 to 1.5 eV": 0.32}, "shares_at_the_fermi_level_percent": {"Sn 5p": 31, "Al 3p": 22, "Au 5d": 15, "Sn 5s": 5, "the rest": 28}, "states_at_the_fermi_level_per_eV_per_atom_of_its_element": {"Au 5d": 0.09, "Al 3p": 0.39, "Sn 5s": 0.092, "Sn 5p": 0.56}}, "structure": {"cell": {"a": 15.654, "b": 4.043, "c": 6.78, "beta": 98.95}, "sites": [["Au", "4i", 0.0282, 0, 0.3129], ["Au", "4i", 0.1591, 0, 0.6655], ["Au", "4i", 0.315, 0, 0.0205], ["Al", "4i", 0.0877, 0, 0.9884], ["Sn", "4i", 0.3374, 0, 0.6199]], "relaxed_in": "r²SCAN", "starting_structure": "a calculated one from the Alexandria database"}, "ground_state": {"method": "r²SCAN", "program": "our DFT code", "energy_above_hull_meV_per_atom": 78, "magnetic_order": "none"}, "notes_on_the_results": {"notes": ["Within 1.5 eV of the Fermi level the density of states, per eV and atom and averaged over about 0.1 eV, is highest (0.36) at −0.15 eV. Within 1.5 eV of the Fermi level it is lowest (0.28) at +1.00 eV."]}, "run_times": {"this_property": ["Our DFT code, r²SCAN single point with density of states (10 atoms, 486 k-points, 2,890-point k-mesh for the density of states): 63 s on 16 vCPUs (AMD EPYC)."]}}